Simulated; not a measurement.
{"formula": "BaBON", "space_group": "P2_1/c", "property": "band gap under pressure", "method": {"name": "r²SCAN, from cells of slightly less and more volume with the shape and atoms relaxed, at 0 K", "program": "dft", "known_error": "In our tests of r²SCAN on nine mostly stiff crystals without moments, the gap's dE/d ln V was on average 1.0 eV from the measured one and its dE/dP 7 meV per GPa, though a soft crystal's error per GPa can be many times that."}, "notes": ["The remaining notes are on the crystal's structure and ground state.", "The gap in r²SCAN is typically 20 to 30% too narrow, by our tests."], "values": {"gap_slope_with_pressure_meV_per_GPa": 44.7, "gap_slope_with_log_volume_eV": -3.13, "least_direct_gap_slope_with_log_volume_eV": -3.13, "hydrostatic_bulk_modulus_GPa": 70.0}, "structure": {"cell": {"a": 6.846, "b": 8.213, "c": 14.41, "beta": 117.88}, "sites": [["Ba", "4e", 0.1985, 0.1243, 0.3181], ["Ba", "4e", 0.2596, 0.1343, 0.6051], ["Ba", "4e", 0.2633, 0.6112, 0.6091], ["B", "4e", 0.1783, 0.0238, 0.8866], ["B", "4e", 0.1867, 0.7264, 0.893], ["B", "4e", 0.3392, 0.6279, 0.2927], ["O", "4e", 0.1733, 0.1597, 0.9441], ["O", "4e", 0.1896, 0.5948, 0.9565], ["O", "4e", 0.4747, 0.6291, 0.2422], ["N", "4e", 0.0756, 0.6252, 0.4001], ["N", "4e", 0.2766, 0.0305, 0.816], ["N", "4e", 0.288, 0.7156, 0.8238]], "relaxed_in": "r²SCAN", "starting_structure": "a guess, made by putting other elements into another crystal's structure, and relaxing or resizing it with learned potentials"}, "ground_state": {"method": "r²SCAN", "program": "dft", "energy_above_hull_meV_per_atom": 0, "band_gap_eV": 3.2, "magnetic_order": "none"}, "notes_on_the_results": {"notes": ["With 2% less and more volume (steps of 0.02 in ln V), and the shape and atoms relaxed, the pressure changes by +1.44 and −1.35 GPa, which is a bulk modulus of 70.0 GPa. Each 1% of volume changes a by 0.32%, b by 0.18% and c by 0.29%, and the angles too.", "The r²SCAN gap changes by +60 meV when squeezed and by −65 meV when stretched, so dE/d ln V is −3.13 eV and dE/dP is 44.7 meV per GPa.", "The gap stays direct, so the least direct gap has nearly the same slope."]}, "run_times": {"this_property": ["r²SCAN relaxation in a fixed cell, 7 runs (48 atoms, 75 k-points): from 37 s (3 steps) to 55 s (6 steps) on 16 vCPUs (AMD EPYC), summing to 5.4 min.", "r²SCAN single point with band energies, 3 runs (48 atoms, 18 k-points, bands at 36 k-points): 16 to 28 s each on 16 vCPUs (AMD EPYC), summing to 60 s.", "Together these used 1.7 vCPU-hours."]}}